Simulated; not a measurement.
{"material": "amorphous Cu₆₄La₂₃Al₁₃", "nominal_atomic_percent": {"Al": 13.0, "Cu": 64.0, "La": 23.0}, "how_its_cells_were_made": "The learned potential PET-MAD-S 1.6 cooled 6 melts of about 100 atoms (starting temperature 1600 to 2000 K) at 18 to 22 K/ps, with its pressure corrected to DFT's, to 45% of their starting temperature, and then to 300 K in a few ps. VASP, in r²SCAN at one k-point, without spin, then relaxed each glass's atoms and volume at 0 K. So fast a quench leaves more disorder than a real glass has, and the composition may really crystallise or unmix.", "cells": 6, "density": {"method": "The volume that VASP's r²SCAN gave after the learned potential's quench.", "known_error": "Against 31 measured amorphous metals it was 3% high on average, and its root-mean-square error in a change was 9%.", "g_per_cm3": 6.97}, "resistivity": {"method": "Calculated by the Kubo–Greenwood formula, in r²SCAN without spin, by our plane-wave PAW DFT code, at 500 eV on a shifted 3×3×3 mesh. The formula's delta function is broadened to a half-width of 0.1 eV at 1/e of its height. The cells' conductivities are averaged over the axes and then over the cells. The structure is VASP's relaxed one, with no thermal motion, so the temperature enters only by the Fermi function. Spin–orbit coupling, localisation beyond the cell, and a real sample's impurities, voids and surfaces are left out.", "known_error": "It narrowly missed our bar on 93 measured amorphous metals with under 40% of Mn, Fe and Co. It was about 10% low on average, and the root-mean-square error of the logarithm was 26% (32% among films), against 53% for one constant. By a split made afterwards, the 71 that are based on transition metals give 21% against 28%, with 83% of clearly different pairs in the right order, where our bar is 85%. All ten that measure over 300 µΩ cm came out at 0.4 to 0.7 of that. Only one of the 93 held nitrogen, and none was a boride or phosphide of an early transition metal.", "numerical_tests": "In tests on other cells, a 4×4×4 mesh moved seven resistivities by −2 to +7%. In PBEsol, 200 atoms moved three glasses' by about 1%, and raised a better conductor's by 19%. Our own sum on VASP's matrix elements agreed within 3% in three cells, in r²SCAN and PBEsol.", "cautions": ["Some of these results are doubtful; see the notes after them."], "at_300_k_microohm_cm": 145.0, "its_standard_error_over_the_cells": 4.0, "by_cell_microohm_cm": {"1": 148.0, "2": 143.0, "3": 154.0, "4": 130.0, "5": 142.0, "6": 158.0}, "at_other_broadenings_microohm_cm": {"0.05 eV": 153.0, "0.2 eV": 141.0, "0.4 eV": 141.0}, "notes_on_the_results": {"cautions": ["In cell 3, the program found no broadening at which the conductivity is level at 300 K.", "Among the checked alloys that were calculated at 100 to 200 µΩ cm, one constant did as well as this method (22%), so a small difference from another such alloy may not be real."]}}, "thermal_conductivity": {"method": "The electrons' part is from the same Kubo–Greenwood sums, in r²SCAN without spin, by our plane-wave PAW DFT code. The vibrations' part is by the harmonic theory of Allen and Feldman, in r²SCAN without spin, by our plane-wave PAW DFT code. That relaxed the atoms of cells 1 and 2 again, and found the force constants by perturbation theory, at 500 eV and Γ with the levels smeared by 0.2 eV. They were interpolated to 4×4×4 wavevectors, and the theory's delta function was given a standard deviation of 0.41 to 0.42 meV. The structure is frozen at every temperature. Anharmonicity and the long free paths of sound waves are left out.", "known_error": "It failed our check on 17 totals from laboratories, with a root-mean-square error of the logarithm of 44%, against 42% for a guess from one resistivity for all. Without one paper's three Fe–Sn films, whose values are indirect, those are 27 and 39%. By a split made afterwards, the seven non-magnetic ones, all bulk glasses of Zr or Pd, give 9 and 15%, but are too few to judge by. The electrons' part has the resistivity's error. In five non-magnetic glasses the vibrations' part was 0.4 to 0.8 of what the measured total leaves after the Wiedemann–Franz law. Only room temperature was compared.", "cautions": ["Some of these results are doubtful; see the notes after them."], "total_at_300_k_w_per_m_k": 5.46, "electrons_part_at_300_k_w_per_m_k": 5.07, "their_lorenz_number_v2_per_k2": 2.45e-08, "vibrations_part_at_300_k_w_per_m_k": 0.39, "total_by_temperature_w_per_m_k": {"100 K": 2.03, "150 K": 2.9, "200 K": 3.76, "250 K": 4.61, "300 K": 5.46, "400 K": 7.18, "500 K": 8.9, "600 K": 10.6}, "notes_on_the_results": {"cautions": ["In cell 2, some interpolated modes away from Γ are imaginary, and are left out."]}}, "thermopower": {"method": "The same Kubo–Greenwood sums, in r²SCAN without spin, by our plane-wave PAW DFT code.", "known_error": "It isn't converged in the mesh or the broadening, and halving or doubling that flipped its sign in about a third of 270 alloys. In three papers' nine glasses, eight of them based on Ca or Ga, its sign was right, and its root-mean-square error was 4 µV/K, against 6 for guessing zero. It didn't follow their changes with composition.", "at_300_k_microvolt_per_k": -0.4, "its_standard_error_over_the_cells": 2.0, "at_other_broadenings_microvolt_per_k": {"0.05 eV": 0.7, "0.2 eV": 0.4}}, "density_of_states": {"method": "Our sums over the same levels, in r²SCAN without spin, by our plane-wave PAW DFT code, each broadened by exp(−x²/s²) with s = 0.15 eV, and counting both spins.", "known_error": "It wasn't checked against measurements. A measured Sommerfeld coefficient is larger than the bare one, by the electrons' coupling to vibrations and spins.", "at_the_fermi_level_per_ev_and_atom": 0.52, "bare_sommerfeld_coefficient_mj_per_k2_and_mole_of_atoms": 1.2, "by_depth_below_the_fermi_level_per_ev_and_atom": {"0.5 eV": 0.51, "1 eV": 0.46, "1.5 eV": 0.45, "2 eV": 0.78, "2.5 eV": 2.72, "3 eV": 3.17, "3.5 eV": 3.26, "4 eV": 2.4, "4.5 eV": 0.85, "5 eV": 0.4, "5.5 eV": 0.27, "6 eV": 0.19, "6.5 eV": 0.15, "7 eV": 0.13, "7.5 eV": 0.12, "8 eV": 0.07}}, "thermodynamics": {"method": "Our harmonic sums over the modes of cells 1 and 2, in r²SCAN without spin, by our plane-wave PAW DFT code, at constant volume and with no part for electrons or spins.", "known_error": "They weren't checked against measurements. They leave out anharmonicity, expansion, the glass transition and the configurational entropy.", "heat_capacity_j_per_g_k": {"100 K": 0.235, "150 K": 0.278, "200 K": 0.297, "250 K": 0.307, "300 K": 0.313, "400 K": 0.319, "500 K": 0.322, "600 K": 0.324}, "vibrational_entropy_at_300_k_j_per_k_and_mole_of_atoms": 39.4, "zero_point_energy_mev_per_atom": 25.7}, "run_times": ["r²SCAN ground state and Kubo–Greenwood sums in our DFT code, 6 runs (100 atoms): 382 to 470 s each on 16 vCPUs (AMD EPYC).", "r²SCAN relaxation, perturbation theory and Allen–Feldman sums in our DFT code, 2 runs (100 atoms): 3,597 to 3,788 s each on 16 vCPUs (AMD EPYC)."]}